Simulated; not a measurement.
{"formula": "CsMnRu2O8", "space_group": "P-1", "property": "band gap", "method": {"name": "HSE06, without phonons or spin–orbit coupling", "program": "dft", "known_error": "In our tests on 44 magnetic insulators of 3d metals, HSE06 missed the measured gap, mostly an edge of absorption, by 0.7 eV on average, and was usually too wide."}, "notes": ["Whether the gap is direct is judged in the zone of the magnetic cell, which is twice as large as the crystal's primitive cell and folds its bands.", "The remaining notes are on the crystal's structure and ground state.", "r²SCAN can choose the wrong magnetic order, or give one to a crystal that really has none."], "caution": "Some of these results are doubtful; see the notes after them.", "values": {"band_gap_eV": 1.8, "gap_type": "indirect", "least_direct_gap_eV": 1.9}, "structure": {"cell": {"a": 4.965, "b": 5.092, "c": 8.654, "alpha": 81.93, "beta": 82.79, "gamma": 69.71}, "sites": [["Cs", "1a", 0, 0, 0], ["Mn", "1b", 0, 0, 0.5], ["Ru", "2i", 0.3972, 0.3916, 0.3098], ["O", "2i", 0.2236, 0.7723, 0.6708], ["O", "2i", 0.2291, 0.2334, 0.4745], ["O", "2i", 0.2761, 0.7542, 0.3338], ["O", "2i", 0.3149, 0.3411, 0.1308]], "relaxed_in": "r²SCAN", "starting_structure": "a calculated one from the Alexandria database"}, "ground_state": {"method": "r²SCAN", "program": "dft", "energy_above_hull_meV_per_atom": 140, "band_gap_eV": 0.49, "magnetic_order": "antiferromagnetic"}, "notes_on_the_results": {"notes": ["HSE06 can hold up moments and open a false gap in a compound of a 4d or 5d metal that is really a metal, as many ruthenates and molybdates are.", "The remaining notes are on the crystal's structure and ground state.", "The crystal's relaxation began in space group C2/m with 12 atoms in the primitive cell, and didn't keep that symmetry.", "The ground state leaves out spin–orbit coupling, which is strong on Ru, and can change or remove the moments, and with them the order and any gap."]}, "run_times": {"this_property": ["HSE06 single point with band energies (24 atoms, 20 k-points, bands at 6 k-points, spin-polarised): 2.3 min on 16 vCPUs (Intel Xeon)."]}}